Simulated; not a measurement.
{"formula": "Sc4O4S3", "space_group": "Amm2", "property": "surface energy and band edges", "of": {"face": "(0 0 1)", "terminations": ["half a plane of S, with Sc at 1.77 Å beneath it as cut", "half a plane of S, with S at 0.28 Å beneath it as cut"]}, "method": {"name": "r²SCAN on a slab", "program": "dft"}, "notes": ["The cut leaves half of one plane on each side, and a face that ends in a whole plane can have very different values.", "The cut breaks 21.8 Sc–S (2.70 to 2.81 Å) and 3.6 S–S (2.12 Å) bonds per nm², for the two new faces together.", "The slab's two sides differ, so its energy and stress are their means, and any pair of numbers is in the order of the terminations.", "The slab is bare and stoichiometric. A learned potential (PET-OMat) chose its cut.", "The remaining notes are on the crystal's structure and ground state.", "The gap in r²SCAN is typically 20 to 30% too narrow, by our tests."], "caution": "Some of these results are doubtful; see the notes after them.", "values": {"mean_surface_energy_J_per_m2": null, "ionisation_energy_eV": null, "electron_affinity_eV": null}, "structure": {"cell": {"a": 7.825, "b": 3.513, "c": 11.323}, "sites": [["Sc", "2a", 0, 0, 0], ["Sc", "2b", 0.5, 0, 0.0134], ["Sc", "4c", 0.2381, 0, 0.677], ["O", "2a", 0, 0, 0.5928], ["O", "2b", 0.5, 0, 0.6139], ["O", "4c", 0.2459, 0, 0.0767], ["S", "2a", 0, 0, 0.3191], ["S", "4c", 0.3642, 0, 0.3436]], "relaxed_in": "r²SCAN", "starting_structure": "a calculated one from the Alexandria database", "slab": {"atoms": 66, "thickness_A": 17.0, "surface_cell": {"a": 7.03, "b": 8.58, "gamma": 65.8}}}, "ground_state": {"method": "r²SCAN", "program": "dft", "energy_above_hull_meV_per_atom": 52, "magnetic_order": "none"}, "notes_on_the_results": {"notes": ["As cut, the slab has an electric field inside, from a polar cut or from charge that passes between its sides, and it wasn't relaxed. Another termination of this face needn't have one. Such a field tilts a slab's levels, and makes its energy depend on its thickness. So its figures are unreliable, and none is given as a value."], "on_the_method": {"known_error": "None applies, since it gives no value."}}, "run_times": {"this_property": ["The learned potential PET-OMat, first guess at the structure, which DFT may not use (11 atoms): 7 s on 4 vCPUs (Intel Xeon).", "The learned potential PET-OMat, screening and relaxations of candidate slabs, 4 runs (at most 128 atoms): from 1.8 min (1 face) to 6.1 min (13 faces) on 16 vCPUs, summing to 12 min.", "r²SCAN single point, 22 runs: from 9 s (22 atoms, 96 k-points) to 9.2 min (110 atoms, 48 k-points, cell with vacuum) on 16 vCPUs, summing to 40 min.", "r²SCAN single point, 11 runs: from 12 s (11 atoms, 144 k-points) to 1.7 min (44 atoms, 12 k-points, cell with vacuum) on 4 vCPUs (Intel Xeon), summing to 6.5 min.", "r²SCAN relaxation in a fixed cell, 7 runs (cell with vacuum): from 24 s (44 atoms, 10 k-points, 7 steps) to 4.0 min (110 atoms, 12 k-points, 8 steps) on 16 vCPUs, summing to 11 min.", "r²SCAN single point with band energies, 2 runs (66 atoms, 12 k-points, bands at 23 k-points, cell with vacuum): 49 to 53 s each on 16 vCPUs (AMD EPYC).", "r²SCAN single point with band energies, 2 runs (11 atoms, bands at 1 k-point): 8 s (81 k-points) and 8 s (48 k-points) on 4 vCPUs (Intel Xeon).", "HSE06 single point with band energies (11 atoms, 81 k-points, bands at 7 k-points): 17 s on 16 vCPUs (AMD EPYC).", "HSE06 single point, 3 runs (cell with vacuum): from 65 s (44 atoms, 8 k-points) to 3.7 min (66 atoms, 9 k-points) on 16 vCPUs, summing to 6.0 min.", "Together these used 19 vCPU-hours.", "These runs were for 8 cuts of its faces together."]}}